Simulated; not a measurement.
{"formula": "ZrSiO4", "space_group": "I4_1/amd", "property": "a dopant's or impurity's charge states, levels and formation energy", "of": {"defect": "Ni on Si's site"}, "series": ["Guests on Si's site in ZrSiO4 (I4_1/amd)", "Ni on Si's site in different crystals"], "results": {"r²SCAN": {"method": {"name": "r²SCAN supercell at one k-point, searched from several starting structures in PBEsol, corrected for its size, and set against HSE06's band edges", "program": "VASP 6.6.1 for the supercells and the alignment of the band edges, and our DFT code for the host's permittivities, gap in HSE06 and competing phases, with our own scripts for the search, the relaxations and the size correction", "known_error": "As it's run here, against 45 measured levels of 3d metals on a site (19 in Si or Ge), this method was 0.21 eV off on average, or 17% of the gap (101% at worst), and mostly too high, where guessing mid-gap is 24% off. Any that it didn't find in the gap (8) count as at its edge. That missed our pass mark, since it often mistook the change from one guest to another. As it's run here, 30 levels of 3d metals were 0.19 eV from measured ones on average, or 22% of their mean depth, and mostly too high. Any that it didn't find in the gap (1) count as at its edge. The tests of the method as it's run here weren't blind: the calculation, and our rules for which values count, were refined after results on those cases had been seen, though nothing was fitted to them. With earlier builds and no larger supercell, a blind test passed our mark on 28 levels of Ti to Cu, nearly all in tetrahedral semiconductors, whose depths were 0.18 eV from measured ones on average (21% of the mean depth), though both in gaps of over 3.5 eV were 0.8 eV too high. Formation energies were checked only for 8 interstitial 3d metals in Si, and were 0.43 eV (16%) from measured ones on average, and mostly too low.", "formation_energies": "They are VASP's, all lowered by 0.10 eV, which is our DFT code's difference from it on single points at a charge of −1, each with its own elements. That is because VASP's PAW files here are lighter."}, "values": {"host_band_gap_in_HSE06_eV": 6.45, "stable_charges": [2, 1, 0, -1, -2, -3], "transition_levels": [{"charges": "+2/+1", "above_valence_band_eV": 0.2, "below_conduction_band_eV": 6.25}, {"charges": "+1/0", "above_valence_band_eV": 1.04, "below_conduction_band_eV": 5.41}, {"charges": "0/-1", "above_valence_band_eV": 1.8, "below_conduction_band_eV": 4.65}, {"charges": "-1/-2", "above_valence_band_eV": 3.68, "below_conduction_band_eV": 2.76}, {"charges": "-2/-3", "above_valence_band_eV": 6.04, "below_conduction_band_eV": 0.41}], "formation_energy_with_fermi_level_at_valence_band_top_eV": {"+2": 1.61, "+1": 1.81, "0": 2.85, "-1": 4.65, "-2": 8.34, "-3": 14.38, "-4": 21.33}, "formation_energy_with_fermi_level_in_mid_gap_eV": 1.43, "growth_for_these_energies": {"favours_the_defect": "most", "chemical_potentials_from_elements_at_0_K_eV": {"Ni": -1.31, "Si": -7.11}, "in_equilibrium_with": ["O₂ gas at 1000 K and 1 bar", "solid NiO from the Materials Project", "solid ZrO₂ from the Materials Project"]}, "unpaired_electrons": {"+2": null, "+1": null, "0": null, "-1": 3, "-2": 2, "-3": 1}, "capture_of_a_carrier": {"charge_before": -2, "captures": "hole", "zero_phonon_line_eV": 3.68, "relaxation_energy_eV": 0.91, "mean_phonon_energy_meV": 81, "huang_rhys_factor": 11.2, "classical_barrier_to_nonradiative_capture_eV": 2.12, "emission_peak_if_radiative_eV": 2.78, "emission_width_at_300_K_eV": 0.67}}, "bader_charges": {"method": "Bader's partition of r²SCAN's density in our DFT code, on VASP's structures and spins, in units of e. They are usually much smaller than formal charges.", "by_the_cell's_charge": {"+2": {"guest": 1.59, "atom_that_it_replaces": 3.32, "nearest_neighbours": [{"element": "O", "count": 4, "mean_charge": -0.93, "in_the_perfect_crystal": -1.52}]}, "+1": {"guest": 1.59, "atom_that_it_replaces": 3.32, "nearest_neighbours": [{"element": "O", "count": 4, "mean_charge": -0.96, "in_the_perfect_crystal": -1.52}]}, "0": {"guest": 1.55, "atom_that_it_replaces": 3.32, "nearest_neighbours": [{"element": "O", "count": 4, "mean_charge": -1.08, "in_the_perfect_crystal": -1.52}]}, "−1": {"guest": 1.52, "atom_that_it_replaces": 3.32, "nearest_neighbours": [{"element": "O", "count": 4, "mean_charge": -1.19, "in_the_perfect_crystal": -1.52}]}, "−2": {"guest": 1.27, "atom_that_it_replaces": 3.32, "nearest_neighbours": [{"element": "O", "count": 4, "mean_charge": -1.25, "in_the_perfect_crystal": -1.52}]}, "−3": {"guest": 0.9, "atom_that_it_replaces": 3.32, "nearest_neighbours": [{"element": "O", "count": 4, "mean_charge": -1.25, "in_the_perfect_crystal": -1.52}]}}}, "second_code": {"method": "Our DFT code repeated the stable states in r²SCAN as single points on VASP's structures and spins, with its own PAW files and its own energies of the elements. It then searched each for a lower electronic state, with the spin free and the atoms held. The structures, the band edges, any change in a larger supercell and any hydrogen-like estimate are taken from the first calculation, so those aren't checked.", "levels_above_valence_band": {"(+2/+1)": {"VASP_eV": 0.2, "dft_eV": 0.19, "difference_as_percent_of_the_gap": -0.1}, "(+1/0)": {"VASP_eV": 1.04, "dft_eV": 1.08, "difference_as_percent_of_the_gap": 0.5}, "(0/−1)": {"VASP_eV": 1.8, "dft_eV": 1.82, "difference_as_percent_of_the_gap": 0.3}, "(−1/−2)": {"VASP_eV": 3.68, "dft_eV": 3.69, "difference_as_percent_of_the_gap": 0.1}, "(−2/−3)": {"VASP_eV": 6.04, "dft_eV": 6.07, "difference_as_percent_of_the_gap": 0.4}}, "formation_energy_from_the_elements_in_mid_gap": {"VASP_eV": 7.32, "dft_eV": 7.23, "difference_as_percent": -1.3}, "search_by_charge": {"+2": "It found a state 0.29 eV below its first run, with a net moment of 2.0 μB.", "+1": "It found no state more than 0.05 eV lower.", "0": "It found no state more than 0.05 eV lower.", "−1": "It found no state more than 0.05 eV lower.", "−2": "It found no state more than 0.05 eV lower.", "−3": "It found no state more than 0.05 eV lower."}}}, "HSE06": {"method": {"name": "HSE06 supercell at one k-point, with the atoms relaxed from where r²SCAN left them after a search in PBEsol, and also from where the other hybrid did, and corrected for its size", "program": "Our DFT code, after the semilocal runs in VASP 6.6.1, with our own scripts for the search, the relaxations and the size correction", "known_error": "As it's run here, against 45 measured levels of 3d metals on a site (19 in Si or Ge), this method was 0.18 eV off on average, or 16% of the gap (101% at worst), where guessing mid-gap is 24% off. Any that it didn't find in the gap (7) count as at its edge. That missed our pass mark, since it often mistook the change from one guest to another. As it's run here, 30 levels of 3d metals were 0.18 eV from measured ones on average, or 21% of their mean depth. Any that it didn't find in the gap (5) count as at its edge. The tests of the method as it's run here weren't blind: the calculation, and our rules for which values count, were refined after results on those cases had been seen, though nothing was fitted to them."}, "values": {"host_band_gap_eV": 6.46, "stable_charges": [2, 1, 0, -1, -2, -3], "transition_levels": [{"charges": "+2/+1", "above_valence_band_eV": 0.11, "below_conduction_band_eV": 6.35}, {"charges": "+1/0", "above_valence_band_eV": 0.49, "below_conduction_band_eV": 5.97}, {"charges": "0/-1", "above_valence_band_eV": 1.16, "below_conduction_band_eV": 5.3}, {"charges": "-1/-2", "above_valence_band_eV": 3.33, "below_conduction_band_eV": 3.13}, {"charges": "-2/-3", "above_valence_band_eV": 6.39, "below_conduction_band_eV": 0.07}], "capture_of_a_carrier": {"charge_before": -2, "captures": "hole", "zero_phonon_line_eV": 3.33, "relaxation_energy_eV": 1.03, "mean_phonon_energy_meV": 83, "huang_rhys_factor": 12.4, "classical_barrier_to_nonradiative_capture_eV": 1.29, "emission_peak_if_radiative_eV": 2.3, "emission_width_at_300_K_eV": 0.71}}}, "DD-RSH-CAM": {"method": {"name": "DD-RSH-CAM supercell at one k-point, with the atoms relaxed from where r²SCAN left them after a search in PBEsol, and also from where the other hybrid did, and corrected for its size", "program": "Our DFT code, after the semilocal runs in VASP 6.6.1, with our own scripts for the search, the relaxations and the size correction", "known_error": "As it's run here, against 42 measured levels of 3d metals on a site (19 in Si or Ge), this method was 0.23 eV off on average, or 19% of the gap (89% at worst), where guessing mid-gap is 24% off. Any that it didn't find in the gap (7) count as at its edge. That missed our pass mark, since it often mistook the change from one guest to another. It gave no value for 3 more. As it's run here, 27 levels of 3d metals were 0.44 eV from measured ones on average, or 51% of their mean depth. We count that as a miss. Any that it didn't find in the gap (7) count as at its edge. It gave no value for 3 more, which may be the harder ones. The tests of the method as it's run here weren't blind: the calculation, and our rules for which values count, were refined after results on those cases had been seen, though nothing was fitted to them."}, "values": {"host_band_gap_eV": 8.0, "stable_charges": [2, 1, 0, -1, -2], "transition_levels": [{"charges": "+2/+1", "above_valence_band_eV": 1.21, "below_conduction_band_eV": 6.79}, {"charges": "+1/0", "above_valence_band_eV": 1.67, "below_conduction_band_eV": 6.33}, {"charges": "0/-1", "above_valence_band_eV": 2.02, "below_conduction_band_eV": 5.98}, {"charges": "-1/-2", "above_valence_band_eV": 4.11, "below_conduction_band_eV": 3.89}], "capture_of_a_carrier": {"charge_before": -2, "captures": "hole", "zero_phonon_line_eV": 4.11, "relaxation_energy_eV": 1.22, "mean_phonon_energy_meV": 88, "huang_rhys_factor": 13.9, "emission_peak_if_radiative_eV": 2.9, "emission_width_at_300_K_eV": 0.79}}}}, "formation_energy_from_the_elements_in_mid_gap": {"about": "The guest comes from its element at 0 K, and any atom that it replaces returns to its own, so no compound limits their chemical potentials. The Fermi level is in the middle of HSE06's gap, and each method has its own lowest charge there. The elements have r²SCAN's structures and magnetic orders in each method, but for weak moments and moves worth under 0.05 eV, and any change that r²SCAN found in a larger supercell is added in each. Unless it's noted otherwise, the r²SCAN and rev-vdW-DF2 values are VASP's, shifted by our DFT code's difference from it on single points in r²SCAN. The HSE06 value comes from the same code and supercells as its levels, with no dispersion forces. The rev-vdW-DF2 value comes from single points in VASP on r²SCAN's structures and spins, at each charge within 0.5 eV of the lowest in r²SCAN. HSE06's and rev-vdW-DF2's formation energies haven't been checked against measurements. HSE06's value rests on elemental Ni, and a hybrid is poorly suited to a magnetic metal.", "r²SCAN": {"program": "VASP, shifted towards our DFT code", "charge": -1, "energy_eV": 7.23}, "HSE06": {"program": "our DFT code", "charge": -1, "energy_eV": 6.74, "by_charge_with_fermi_level_at_valence_band_top_eV": {"+2": 8.21, "+1": 8.32, "0": 8.81, "−1": 9.97, "−2": 13.29, "−3": 19.68}}, "rev-vdW-DF2": {"program": "VASP, shifted towards our DFT code", "charge": -1, "energy_eV": 7.54}, "agreement": {"on_the_sign": "they agree", "spread_eV": 0.8, "spread_as_percent_of_the_mean_size": 11}}, "explaining_quantities": {"about": "These are for the first supercell, and the charges that came out stable, except those whose energy is only an estimate. Each functional relaxes from the last one's structure, and stops once it's predicted to gain under 8 meV more (16 in r²SCAN, after its first step), so distances may be a few hundredths of an Å off its own minimum, or still the last one's. One k-point can split bonds that should be equal, by as much as 6% for a soft centre in a narrow gap, and so a splitting of that size doesn't show a real distortion. A guest's move off its site may be false too. Orbitals are Kohn–Sham ones at the supercell's one k-point, which misses the band edges, and count from that functional's own valence-band top with no correction for the cell's charge, so they aren't transition levels. The nearest atoms needn't all be bonded.", "host_band_edges_on_r²SCAN's_structure_with_the_mean_potentials_aligned": {"r²SCAN": {"valence_band_top_eV": 0.0, "conduction_band_bottom_eV": 5.23}, "HSE06": {"valence_band_top_eV": -0.82, "conduction_band_bottom_eV": 5.63}}, "host_static_permittivity_in_r²SCAN_principal_values": [11.9, 12.6, 12.6], "r²SCAN": {"moments_and_shares": "within VASP's atomic spheres", "nearest_atoms_of_the_replaced_atom_Å": {"O": [1.62, 1.62, 1.62, 1.62]}, "by_charge": {"+2": {"is_settled": false, "no_atom_moved_in_this_functional": true, "nearest_atoms_Å": {"O": [1.69]}, "guest_off_its_site_Å": 0.0, "largest_move_of_a_host_atom_Å": 0.13, "the_cell's_moment_μB": 0, "highest_filled_orbital": {"eV": -0.06, "percent_on_the_guest": 5}, "lowest_empty_orbital": {"eV": -0.05, "percent_on_the_guest": 39}}, "+1": {"is_settled": false, "no_atom_moved_in_this_functional": true, "guest_off_its_site_Å": 0.0, "largest_move_of_a_host_atom_Å": 0.13, "the_cell's_moment_μB": 1, "moment_on_the_guest_μB": 0.59, "highest_filled_orbital": {"eV": -0.06, "percent_on_the_guest": 0}, "lowest_empty_orbital": {"eV": 0.55, "percent_on_the_guest": 44}}, "0": {"is_settled": false, "nearest_atoms_Å": {"O": [1.74, 1.74, 1.74, 1.74]}, "guest_off_its_site_Å": 0.0, "largest_move_of_a_host_atom_Å": 0.24, "the_cell's_moment_μB": 2, "moment_on_the_guest_μB": 1.19, "highest_filled_orbital": {"eV": 0.32, "percent_on_the_guest": 35}, "lowest_empty_orbital": {"eV": 1.21, "percent_on_the_guest": 47}}, "-1": {"nearest_atoms_Å": {"O": [1.79, 1.79, 1.79, 1.79]}, "guest_off_its_site_Å": 0.0, "largest_move_of_a_host_atom_Å": 0.19, "the_cell's_moment_μB": 3, "moment_on_the_guest_μB": 1.95, "highest_filled_orbital": {"eV": 0.8, "percent_on_the_guest": 45}, "lowest_empty_orbital": {"eV": 2.34, "percent_on_the_guest": 71}}, "-2": {"nearest_atoms_Å": {"O": [1.84, 1.84, 1.87, 1.88]}, "guest_off_its_site_Å": 0.12, "largest_move_of_a_host_atom_Å": 0.31, "the_cell's_moment_μB": 2, "moment_on_the_guest_μB": 1.61, "highest_filled_orbital": {"eV": 2.53, "percent_on_the_guest": 76}, "lowest_empty_orbital": {"eV": 4.48, "percent_on_the_guest": 78}}, "-3": {"nearest_atoms_Å": {"O": [1.87, 1.87, 1.89, 1.89]}, "guest_off_its_site_Å": 0.05, "largest_move_of_a_host_atom_Å": 0.36, "the_cell's_moment_μB": 1, "moment_on_the_guest_μB": 0.96, "highest_filled_orbital": {"eV": 4.48, "percent_on_the_guest": 80}, "lowest_empty_orbital": {"eV": 5.25, "percent_on_the_guest": 0}}}}, "HSE06": {"moments_and_shares": "Hirshfeld's and Voronoi's, in our DFT code", "nearest_atoms_of_the_replaced_atom_Å": {"O": [1.62, 1.62, 1.62, 1.62]}, "by_charge": {"+2": {"nearest_atoms_Å": {"O": [1.76, 1.76, 1.88]}, "guest_off_its_site_Å": 0.29, "largest_move_of_a_host_atom_Å": 0.6, "the_cell's_moment_μB": 6, "moment_on_the_guest_μB": 2.15, "highest_filled_orbital": {"eV": -0.04, "percent_on_the_guest": 0}, "lowest_empty_orbital": {"eV": 1.61, "percent_on_the_guest": 9}}, "+1": {"guest_off_its_site_Å": 0.0, "largest_move_of_a_host_atom_Å": 0.12, "the_cell's_moment_μB": 1, "moment_on_the_guest_μB": 0.6, "highest_filled_orbital": {"eV": -0.05, "percent_on_the_guest": 0}, "lowest_empty_orbital": {"eV": 1.75, "percent_on_the_guest": 40}}, "0": {"nearest_atoms_Å": {"O": [1.73, 1.73, 1.73, 1.73]}, "guest_off_its_site_Å": 0.0, "largest_move_of_a_host_atom_Å": 0.22, "the_cell's_moment_μB": 2, "moment_on_the_guest_μB": 1.32, "highest_filled_orbital": {"eV": 0.08, "percent_on_the_guest": 14}, "lowest_empty_orbital": {"eV": 2.35, "percent_on_the_guest": 41}}, "-1": {"nearest_atoms_Å": {"O": [1.79, 1.79, 1.79, 1.79]}, "guest_off_its_site_Å": 0.0, "largest_move_of_a_host_atom_Å": 0.18, "the_cell's_moment_μB": 3, "moment_on_the_guest_μB": 2.1, "highest_filled_orbital": {"eV": 0.44, "percent_on_the_guest": 18}, "lowest_empty_orbital": {"eV": 3.96, "percent_on_the_guest": 69}}, "-2": {"nearest_atoms_Å": {"O": [1.84, 1.85, 1.88, 1.88]}, "guest_off_its_site_Å": 0.11, "largest_move_of_a_host_atom_Å": 0.31, "the_cell's_moment_μB": 2, "moment_on_the_guest_μB": 1.69, "highest_filled_orbital": {"eV": 1.91, "percent_on_the_guest": 61}, "lowest_empty_orbital": {"eV": 6.35, "percent_on_the_guest": 42}}, "-3": {"nearest_atoms_Å": {"O": [1.9, 1.9, 1.92, 1.92]}, "guest_off_its_site_Å": 0.04, "largest_move_of_a_host_atom_Å": 0.37, "the_cell's_moment_μB": 1, "moment_on_the_guest_μB": 0.94, "highest_filled_orbital": {"eV": 4.65, "percent_on_the_guest": 76}, "lowest_empty_orbital": {"eV": 6.47, "percent_on_the_guest": 0}}}}, "DD-RSH-CAM": {"moments_and_shares": "Hirshfeld's and Voronoi's, in our DFT code", "nearest_atoms_of_the_replaced_atom_Å": {"O": [1.62, 1.62, 1.62, 1.62]}, "by_charge": {"+2": {"nearest_atoms_Å": {"O": [1.78, 1.78, 1.89]}, "guest_off_its_site_Å": 0.32, "largest_move_of_a_host_atom_Å": 0.66, "the_cell's_moment_μB": 6, "moment_on_the_guest_μB": 2.37, "highest_filled_orbital": {"eV": -0.02, "percent_on_the_guest": 0}, "lowest_empty_orbital": {"eV": 3.79, "percent_on_the_guest": 8}}, "+1": {"nearest_atoms_Å": {"O": [1.84, 1.84]}, "guest_off_its_site_Å": 0.26, "largest_move_of_a_host_atom_Å": 0.24, "the_cell's_moment_μB": 5, "moment_on_the_guest_μB": 2.38, "highest_filled_orbital": {"eV": -0.02, "percent_on_the_guest": 0}, "lowest_empty_orbital": {"eV": 3.81, "percent_on_the_guest": 8}}, "0": {"nearest_atoms_Å": {"O": [1.75, 1.76, 1.76, 1.87]}, "guest_off_its_site_Å": 0.19, "largest_move_of_a_host_atom_Å": 0.23, "the_cell's_moment_μB": 4, "moment_on_the_guest_μB": 2.38, "highest_filled_orbital": {"eV": 0.08, "percent_on_the_guest": 2}, "lowest_empty_orbital": {"eV": 3.98, "percent_on_the_guest": 7}}, "-1": {"nearest_atoms_Å": {"O": [1.79, 1.79, 1.79, 1.79]}, "guest_off_its_site_Å": 0.0, "largest_move_of_a_host_atom_Å": 0.19, "the_cell's_moment_μB": 3, "moment_on_the_guest_μB": 2.38, "highest_filled_orbital": {"eV": 0.17, "percent_on_the_guest": 5}, "lowest_empty_orbital": {"eV": 6.73, "percent_on_the_guest": 74}}, "-2": {"nearest_atoms_Å": {"O": [1.85, 1.86, 1.89, 1.89]}, "guest_off_its_site_Å": 0.11, "largest_move_of_a_host_atom_Å": 0.32, "the_cell's_moment_μB": 2, "moment_on_the_guest_μB": 1.82, "highest_filled_orbital": {"eV": 1.09, "percent_on_the_guest": 39}, "lowest_empty_orbital": {"eV": 7.99, "percent_on_the_guest": 0}}}}}, "structure": {"host": {"relaxed_in": "r²SCAN", "relaxed_by": "our DFT code", "origin_choice": 2, "cell": {"a": 6.623, "c": 5.988}, "sites": [["Zr", "4a", 0, 0.75, 0.125], ["Si", "4b", 0, 0.25, 0.375], ["O", "16h", 0, 0.066, 0.1958]], "starting_structure": "a measured one from the Crystallography Open Database"}, "defect_in_r²SCAN": {"supercell_vectors_Å": [[6.623, -6.623, 5.988], [6.623, 6.623, 5.988], [-6.623, -6.623, 5.988]], "the_16_nearest_atoms_from_the_guest_by_charge_Å": {"+2, not settled": [["O", -1.21, -0.02, 1.18], ["O", 0.04, 1.21, -1.19], ["O", 0.01, -1.21, -1.19], ["O", 1.2, 0.01, 1.2], ["Zr", 0.0, 0.0, -3.07], ["Zr", -0.01, 0.0, 3.07], ["O", -2.08, 0.0, -2.57], ["O", -0.01, 2.08, 2.58], ["O", 0.0, -2.08, 2.58], ["O", 2.09, 0.0, -2.59], ["O", 3.28, -1.21, -0.42], ["O", -1.21, 3.28, 0.41], ["O", 3.28, 1.21, -0.42], ["O", -1.22, -3.29, 0.42], ["O", -3.29, 1.21, -0.42], ["O", 1.21, -3.29, 0.42]], "+1, not settled": [["O", -1.2, -0.01, 1.2], ["O", 0.0, -1.2, -1.2], ["O", 0.02, 1.2, -1.2], ["O", 1.2, 0.01, 1.2], ["Zr", 0.0, 0.0, 3.07], ["Zr", 0.0, 0.0, -3.07], ["O", -2.08, 0.0, -2.58], ["O", 0.0, 2.09, 2.58], ["O", 0.0, -2.09, 2.58], ["O", 2.09, 0.0, -2.59], ["O", -1.21, 3.28, 0.41], ["O", 3.28, -1.21, -0.42], ["O", 3.28, 1.21, -0.42], ["O", 1.21, -3.29, 0.42], ["O", -1.21, -3.28, 0.42], ["O", -3.29, 1.21, -0.41]], "0, not settled": [["O", 0.19, -1.23, -1.22], ["O", -1.23, 0.19, 1.22], ["O", -0.19, 1.23, -1.22], ["O", 1.23, -0.19, 1.22], ["Zr", 0.0, 0.0, -3.03], ["Zr", 0.0, 0.0, 3.03], ["O", 0.05, 2.1, 2.59], ["O", 2.1, 0.05, -2.59], ["O", -0.05, -2.1, 2.59], ["O", -2.1, -0.05, -2.59], ["O", 3.27, 1.2, -0.4], ["O", 1.2, 3.27, 0.4], ["O", -1.2, -3.27, 0.4], ["O", -3.27, -1.2, -0.4], ["O", -3.31, 1.23, -0.43], ["O", 3.31, -1.23, -0.43]], "-1": [["O", 0.0, -1.29, -1.24], ["O", -1.29, 0.0, 1.24], ["O", 0.0, 1.29, -1.24], ["O", 1.29, 0.0, 1.25], ["Zr", 0.0, 0.0, -3.0], ["Zr", 0.0, 0.0, 3.0], ["O", 0.0, 2.11, 2.59], ["O", 2.11, 0.0, -2.59], ["O", 0.0, -2.11, 2.59], ["O", -2.11, 0.0, -2.59], ["O", 3.29, 1.22, -0.42], ["O", 1.22, 3.29, 0.42], ["O", -3.29, 1.22, -0.43], ["O", -3.29, -1.22, -0.42], ["O", -1.22, -3.29, 0.42], ["O", 1.22, -3.29, 0.43]], "-2": [["O", -0.14, 1.23, -1.35], ["O", 1.26, -0.2, 1.34], ["O", -1.35, -0.14, 1.29], ["O", -0.08, -1.37, -1.28], ["Zr", -0.06, -0.12, 2.99], ["Zr", -0.08, -0.09, -2.99], ["O", -0.06, 2.01, 2.58], ["O", 2.05, -0.09, -2.59], ["O", 1.16, 3.18, 0.42], ["O", -2.19, -0.11, -2.61], ["O", 3.21, 1.12, -0.42], ["O", -0.07, -2.23, 2.61], ["O", -1.29, 3.19, 0.42], ["O", 3.23, -1.32, -0.43], ["Si", -0.07, 3.2, 1.48], ["O", -3.34, 1.13, -0.44]], "-3": [["O", -0.25, 1.29, -1.33], ["O", 1.29, -0.25, 1.33], ["O", 0.16, -1.35, -1.32], ["O", -1.35, 0.16, 1.32], ["Zr", -0.04, -0.04, 2.93], ["Zr", -0.04, -0.03, -2.93], ["O", 0.03, 2.09, 2.6], ["O", 2.09, 0.03, -2.6], ["O", -0.1, -2.16, 2.61], ["O", -2.17, -0.1, -2.61], ["O", 3.24, 1.18, -0.41], ["O", 1.18, 3.25, 0.41], ["O", 3.28, -1.28, -0.45], ["O", -1.28, 3.28, 0.45], ["O", -1.25, -3.31, 0.41], ["Zr", -0.05, 3.2, -1.56]]}}}, "notes": {"on all the methods": ["Charges from +2 to −4 were calculated, in a supercell of 96 atoms whose images lie 11.1 Å apart. There, at one mean-value k-point, away from Γ, VASP relaxed 82 defect structures with PBEsol, and then, with r²SCAN, the best at each charge that the defect held. A relaxation stops, often at its first step in the second functional, once it is predicted to gain under 4 meV more in the first or 8 meV in the second (16 after its first step), and that gain is counted. One that runs out of steps may have up to 50 meV left. The size correction (after Kumagai and Oba) uses a static permittivity of 11.9 to 12.6 by axis. Of the structures in PBEsol, 40 began from random distortions, at charges of +2, +1, 0, −1, −2 and −3. Where PBEsol left other forms near the best there, the lowest few were relaxed in r²SCAN too. Last, four in PBEsol began from the best structure of a nearby charge. That stage found no clearly lower state that is counted.", "With r²SCAN, VASP also ran the states that are stable or nearly so in a larger supercell, of 252 atoms whose images lie 14.5 Å apart, but not every run there finished and came to rest. So they all keep the first cell's energies.", "Only the nearest neighbours are listed, so longer bonds may be left out.", "Every value leaves out spin–orbit coupling, which in r²SCAN hardly changes the host's gap.", "The host was relaxed with its symmetry kept. On a coarser k-mesh that both codes took, VASP's gap with the supercell's PAW files differs from our DFT code's in HSE06 by +0.007 eV (+0.1%), and in DD-RSH-CAM by +0.024 eV (+0.3%).", "DD-RSH-CAM's share of exact exchange comes from the electronic permittivity in r²SCAN, and wasn't made self-consistent. Fitted to the screening in the random-phase approximation on r²SCAN's bands, its inverse range is 1.47 Å⁻¹.", "The search can still miss a lower structure. In 91 settled defects of a random sample, twelve further random starting structures at each charge that they held lowered the least energy at some Fermi level by over 0.1 eV in 11, in r²SCAN's first supercell. The median of those falls was 0.4 eV (17% of the gap), and the largest 1.9 eV. Counting unstable charges too, 27 of 424 states fell by over 0.1 eV. This record's values include no such further random structures.", "To scale any error here, 0.1 eV is 1.6% of this crystal's gap in HSE06. The tests and other runs of ours that the methods' notes cite mostly used earlier builds of the programs."], "on r²SCAN": ["At a charge of +2, r²SCAN in our DFT code has a state with a net moment of 2.0 μB that lies 0.29 eV lower on the same structure. It has a carrier in a wide orbital, which that functional's narrow gap favours, so it may be false.", "Aligned by the mean electrostatic potential, HSE06's valence-band top lies 0.82 eV below r²SCAN's, and its conduction-band bottom 0.40 eV above r²SCAN's, whose gap is 5.23 eV with the supercell's settings. Unless it is said below, a deep level stays put while those edges move, so its depth changes by that edge's shift.", "At a charge of −2, with two unpaired electrons and 83% of the atoms' spin on one Ni, it has 4 O at 1.84 to 1.88 Å, where Si had 4 O at 1.62 Å. At a charge of −3, with one unpaired electron and 82% of the atoms' spin on one Ni, it has 4 O at 1.88 Å, where Si had 4 O at 1.62 Å. At a charge of −1, with three unpaired electrons and 67% of the atoms' spin on one Ni, it has 4 O at 1.79 Å, where Si had 4 O at 1.62 Å. At a charge of 0, with two unpaired electrons and 63% of the atoms' spin on one Ni, it has 4 O at 1.74 Å, where Si had 4 O at 1.62 Å. At a charge of +1, with one unpaired electron and 58% of the atoms' spin on one Ni, it has 4 O at 1.70 Å, where Si had 4 O at 1.62 Å.", "At a charge of −2 the defect can capture a hole from the valence-band top, which frees 3.68 eV. The atoms then move, by 1.7 amu^½ Å in mass-weighted distance, and give 0.91 eV to phonons, so the emission peaks at 2.78 eV. Of that relaxation, 0.32 eV is the correction for the cell's size, mostly for the ions' polarisation beyond it. The motion and its forces are only those within the cell. By the forces that set off that motion, the phonons' mean energy is 81 meV, and so the Huang–Rhys factor is 11. That makes the band 0.64 eV wide at half its height in the cold, and 0.67 eV at 300 K. The two states' parabolas cross 2.1 eV up, which is the classical barrier to capture without light. Any error in HSE06's gap passes into these energies. Stiff modes rule the phonons' mean energy, so the Huang–Rhys factor is a lower bound. This isn't the light of a transition within Ni's own d or f shells, which wasn't calculated. The hole is taken from its band's edge, though by this method it first traps itself in this crystal, by 0.32 eV, which would lower the zero-phonon line by as much. In our tests of an earlier version of this method in GaN, emission peaks were 0.15 to 0.9 eV too low, or 4 to 26% of its gap.", "Where Ni has a partly filled d or f shell, its levels are less sure, since r²SCAN misplaces such a shell. The spin isn't settled, since with three unpaired electrons the charge of +1 lies only about 0.05 eV higher than with one; and with four unpaired electrons the charge of 0 lies only about 0.03 eV higher than with two. At a charge of +2 a state with two unpaired electrons lay lowest in PBEsol, but had some of its charge in a band. So the one that was kept, with no unpaired electrons, may be an excited state, and that charge more stable than it seems. That near the valence-band top, and at so high a charge, (+2/+1) may not lie in the gap at all, given the error of the correction for the cell's size.", "O₂ is taken as no richer than at 1000 K and 1 bar, and all else is at 0 K. With the Fermi level less than 2.28 eV below the conduction-band bottom its energy is below zero, so it would form until it had pushed the Fermi level back.", "The size correction reaches 2.4 eV, so the energy at a charge of −4 is less sure. The level (+2/+1) lies inside r²SCAN's own valence band, and would leave the gap if it moved with that edge to HSE06's. By this method, the last hole at a charge of +2 is bound hardly more deeply, if at all, than one that traps itself in the perfect crystal, which gains 0.32 eV with its self-interaction avoided. So it may belong or pass to the host, and that charge may not be stable. By this method, the last electron at a charge of −3 is bound hardly more deeply, if at all, than one that traps itself in the perfect crystal, which gains 0.57 eV with its self-interaction avoided. So it may belong or pass to the host, and that charge may not be stable. Its structure at a charge of +2 isn't described here, and may differ by bonds that are broken or made. HSE06 often makes so wide a gap too narrow, by a few tenths of an eV or, in the widest, by over 2 eV, so levels may lie further from one edge or both than is given, and one just inside the true gap may be missed. The edges' error also passes into the formation energies of charged states, and of those with a shallow or localised carrier.", "The chemical potentials rest on energies at 0 K in r²SCAN, by our DFT code, of the elements, the host and any competing phases, each relaxed within its symmetry and searched for lower magnetic states in small cells. Those phases were picked from lists of known and predicted crystals by earlier calculations and learned potentials' estimates, so one may have been missed. Unmeasured cells that seem to be only the host with a little of the guest weren't counted."], "on HSE06": ["Our DFT code then relaxed the perfect cell and 14 of the defect's structures in HSE06, on the same lattice. The perfect cell's atoms moved by up to 0.01 Å, which gained 0.02 eV, and the defect's structures were given the same moves beforehand. The valence-band top and the gap of 6.46 eV are HSE06's by our DFT code for the crystal's own cell, whose atoms were relaxed likewise, but on a k-mesh and with its symmetry kept. That widened the gap by 0.01 eV.", "At each structure's end our DFT code searched for a lower electronic state, with the net spin free. The atoms were held in that search, so it can miss a state that is lower only once they have moved. At a charge of −4 the state that counts is that search's, with opposed moments and no net spin, and lies 0.03 eV below the state with no net spin from which the search began, which is part of its gain on relaxing.", "At a charge of +2 the defect was also relaxed from the structure and spin that it has in DD-RSH-CAM, which gave the state that counts, whose gain on relaxing is from there. At a charge of +1 the defect was also relaxed from the structure and spin that it has in DD-RSH-CAM, which gave no clearly lower state that it holds tightly. At a charge of 0 the defect was also relaxed from the structure and spin that it has in DD-RSH-CAM, which gave no clearly lower state that it holds tightly.", "As the Fermi level rises through the gap, the defect's charge goes from +2 to +1, then 0, then −1, then −2, then −3. (+2/+1) lies 0.11 eV above the valence-band top and 6.35 eV below the conduction-band bottom. (+1/0) lies 0.49 eV above the valence-band top and 5.97 eV below the conduction-band bottom. (0/−1) lies 1.16 eV above the valence-band top and 5.30 eV below the conduction-band bottom. (−1/−2) lies 3.33 eV above the valence-band top and 3.13 eV below the conduction-band bottom. (−2/−3) lies 6.39 eV above the valence-band top and 0.07 eV below the conduction-band bottom.", "Counting from the valence-band top, the study from r²SCAN's energies, in HSE06's gap of 6.45 eV on r²SCAN's structure, has (+2/+1) at 0.20 eV; (+1/0) at 1.04 eV; (0/−1) at 1.80 eV; (−1/−2) at 3.68 eV; (−2/−3) at 6.04 eV.", "At a charge of −2, with two unpaired electrons and 85% of the atoms' spin on one Ni, it has 4 O at 1.84 to 1.88 Å, where Si had 4 O at 1.62 Å. At a charge of −1, with three unpaired electrons and 70% of the atoms' spin on one Ni, it has 4 O at 1.79 Å, where Si had 4 O at 1.62 Å. At a charge of −3, with one unpaired electron and 89% of the atoms' spin on one Ni, it has 4 O at 1.91 Å, where Si had 4 O at 1.62 Å. At a charge of 0, with two unpaired electrons and 66% of the atoms' spin on one Ni, it has 4 O at 1.73 Å, where Si had 4 O at 1.62 Å.", "The defect's own relaxation in HSE06 gained 0.07 eV at +2, 0.03 eV at +1, 0.02 eV at 0, 0.01 eV at −1, 0.02 eV at −2, 0.05 eV at −3 and 0.11 eV at −4.", "At a charge of −2 the defect can capture a hole from the valence-band top, which frees 3.33 eV. The atoms then move, by 1.8 amu^½ Å in mass-weighted distance, and give 1.03 eV to phonons, so the emission peaks at 2.30 eV. Of that relaxation, 0.33 eV is the correction for the cell's size, mostly for the ions' polarisation beyond it. The motion and its forces are only those within the cell. By the forces that set off that motion, the phonons' mean energy is 83 meV, and so the Huang–Rhys factor is 12. That makes the band 0.69 eV wide at half its height in the cold, and 0.71 eV at 300 K. The two states' parabolas cross 1.3 eV up, which is the classical barrier to capture without light. Any error in HSE06's gap passes into these energies. Stiff modes rule the phonons' mean energy, so the Huang–Rhys factor is a lower bound. This isn't the light of a transition within Ni's own d or f shells, which wasn't calculated. This hybrid's light, as it's calculated here, wasn't checked against measurement.", "Where Ni has a partly filled d or f shell, its levels are less sure, since its starting structures and spins come from semilocal functionals, and a hybrid too can misplace such a shell. That near the valence-band top, and at so high a charge, (+2/+1) may not lie in the gap at all, given the error of the correction for the cell's size. That near the conduction-band bottom, and at so high a charge, (−2/−3) may not lie in the gap at all, given the error of the correction for the cell's size.", "In the study in r²SCAN, the last hole at a charge of +2 is bound hardly more deeply, if at all, than one that traps itself in the perfect crystal, which gains 0.32 eV with its self-interaction avoided. So it may belong or pass to the host, and that charge may not be stable. In the study in r²SCAN, the last electron at a charge of −3 is bound hardly more deeply, if at all, than one that traps itself in the perfect crystal, which gains 0.57 eV with its self-interaction avoided. So it may belong or pass to the host, and that charge may not be stable. HSE06 often makes so wide a gap too narrow, by a few tenths of an eV or, in the widest, by over 2 eV, so levels may lie further from one edge or both than is given, and one just inside the true gap may be missed.", "The search can miss holes that are trapped on separate anions, and the hybrid was given a further start for them only where its notes say so, on one choice of atoms. So a state with several holes may lie lower than any here, by some tenths of an eV or more, which would move or add levels on the valence band's side."], "on DD-RSH-CAM": ["Our DFT code then relaxed the perfect cell and 13 of the defect's structures in DD-RSH-CAM, on the same lattice. The perfect cell's atoms moved by up to 0.01 Å, which gained 0.13 eV, and the defect's structures were given the same moves beforehand. The valence-band top and the gap of 8.00 eV are DD-RSH-CAM's by our DFT code for the crystal's own cell, whose atoms were relaxed likewise, but on a k-mesh and with its symmetry kept. That narrowed the gap by 0.01 eV. DD-RSH-CAM's share of exact exchange falls from 100% at short range to 26% at long range, which is the inverse of the crystal's electronic permittivity, and is half way between at 0.3 Å. Where a band edge is made of d levels whose shell isn't full, DD-RSH-CAM's gap can be far too wide: by 1 to 3 eV in the monoxides from MnO to NiO (Liu et al., 2020, J. Phys.: Condens. Matter 32, 015502). In our tests it is 0.7 eV too wide in TiO₂, whose shell is empty, and in LiCoO₂, whose cobalt has no moment, it is 6.5 eV where HSE06 gives 4.2.", "At each structure's end our DFT code searched for a lower electronic state, with the net spin free. The atoms were held in that search, so it can miss a state that is lower only once they have moved. At a charge of +2 the state that counts is that search's, with six unpaired electrons, and lies 0.28 eV below the state with two unpaired electrons from which the search began, which is part of its gain on relaxing. At a charge of +1 the state that counts is that search's, with five unpaired electrons, and lies 0.12 eV below the state with three unpaired electrons from which the search began, which is part of its gain on relaxing. At a charge of 0 the state that counts is that search's, with four unpaired electrons, and lies 0.08 eV below the state with two unpaired electrons from which the search began, which is part of its gain on relaxing. At a charge of −4 the state that counts is that search's, with opposed moments and no net spin, and lies 1.44 eV below the state with no net spin from which the search began, which is part of its gain on relaxing.", "At a charge of +2 the defect was also relaxed from the structure and spin that it has in HSE06, which gave no clearly lower state that it holds tightly. At a charge of 0 the defect was also relaxed from the structure and spin that it has in HSE06, which gave no clearly lower state that it holds tightly.", "As the Fermi level rises through the gap, the defect's charge goes from +2 to +1, then 0, then −1, then −2. (+2/+1) lies 1.21 eV above the valence-band top and 6.79 eV below the conduction-band bottom. (+1/0) lies 1.67 eV above the valence-band top and 6.33 eV below the conduction-band bottom. (0/−1) lies 2.02 eV above the valence-band top and 5.98 eV below the conduction-band bottom. (−1/−2) lies 4.11 eV above the valence-band top and 3.89 eV below the conduction-band bottom.", "Counting from the valence-band top, the study from r²SCAN's energies, in HSE06's gap of 6.4 eV, has (+2/+1) at 0.20 eV; (+1/0) at 1.04 eV; (0/−1) at 1.80 eV; (−1/−2) at 3.68 eV; (−2/−3) at 6.04 eV. That puts (+2/+1) 6.25 eV, (+1/0) 5.40 eV, (0/−1) 4.65 eV, (−1/−2) 2.76 eV and (−2/−3) 0.41 eV below HSE06's conduction-band bottom.", "At a charge of −2, with two unpaired electrons and 91% of the atoms' spin on one Ni, it has 4 O at 1.85 to 1.89 Å, where Si had 4 O at 1.62 Å. At a charge of −1, with three unpaired electrons and 79% of the atoms' spin on one Ni, it has 4 O at 1.79 Å, where Si had 4 O at 1.62 Å. At a charge of 0, with four unpaired electrons and 83% of the atoms' spin on one Ni and one O, it has 4 O at 1.75 to 1.87 Å, where Si had 4 O at 1.62 Å. At a charge of +2, with six unpaired electrons and 56% of the atoms' spin on one Ni and one O, it has 4 O at 1.70 to 1.89 Å, where Si had 4 O at 1.62 Å, and lies 0.3 Å off the site.", "At a charge of −2 the defect can capture a hole from the valence-band top, which frees 4.11 eV. The atoms then move, by 1.8 amu^½ Å in mass-weighted distance, and give 1.22 eV to phonons, so the emission peaks at 2.90 eV. Of that relaxation, 0.34 eV is the correction for the cell's size, mostly for the ions' polarisation beyond it. The motion and its forces are only those within the cell. By the forces that set off that motion, the phonons' mean energy is 88 meV, and so the Huang–Rhys factor is 14. That makes the band 0.77 eV wide at half its height in the cold, and 0.79 eV at 300 K. The two states' parabolas cross 1.7 eV up, which is the classical barrier to capture without light. Any error in DD-RSH-CAM's gap passes into these energies. Stiff modes rule the phonons' mean energy, so the Huang–Rhys factor is a lower bound. This isn't the light of a transition within Ni's own d or f shells, which wasn't calculated. This hybrid's light, as it's calculated here, wasn't checked against measurement.", "Where Ni has a partly filled d or f shell, its levels are less sure, since its starting structures and spins come from semilocal functionals, and a hybrid too can misplace such a shell.", "In the study in r²SCAN, the last hole at a charge of +2 is bound hardly more deeply, if at all, than one that traps itself in the perfect crystal, which gains 0.32 eV with its self-interaction avoided. So it may belong or pass to the host, and that charge may not be stable.", "The search can miss holes that are trapped on separate anions, and the hybrid was given a further start for them only where its notes say so, on one choice of atoms. So a state with several holes may lie lower than any here, by some tenths of an eV or more, which would move or add levels on the valence band's side."]}, "run_times": ["HSE06 single point, with a search for lower states, in our DFT code, 2 runs (96 atoms): 834 to 1,209 s each on 8 vCPUs (AMD EPYC, Intel Xeon).", "HSE06 relaxation, with a search for lower states, in our DFT code, 15 runs (96 atoms): 445 to 5,503 s each on 8 vCPUs (AMD EPYC, Intel Xeon).", "HSE06 band edges of the host in our DFT code (12 atoms): 14 s on 16 vCPUs (AMD EPYC).", "HSE06 relaxation of the host's own cell in our DFT code (12 atoms): 37 s on 8 vCPUs (Intel Xeon).", "HSE06 band edges of the host in our DFT code (12 atoms): 145 s on 8 vCPUs (Intel Xeon).", "DD-RSH-CAM single point, with a search for lower states, in our DFT code, 2 runs (96 atoms): 566 to 2,148 s each on 8 vCPUs (AMD EPYC, Intel Xeon).", "DD-RSH-CAM relaxation, with a search for lower states, in our DFT code, 14 runs (96 atoms): 405 to 28,765 s each on 8 vCPUs (AMD EPYC, Intel Xeon).", "DD-RSH-CAM band edges of the host in our DFT code (12 atoms): 18 s on 16 vCPUs (AMD EPYC).", "DD-RSH-CAM relaxation of the host's own cell in our DFT code (12 atoms): 68 s on 8 vCPUs (AMD EPYC).", "DD-RSH-CAM band edges of the host in our DFT code (12 atoms): 216 s on 8 vCPUs (Intel Xeon).", "HSE06 single point of a reference in our DFT code, 2 runs (1 to 2 atoms): 11 to 104 s each on 8 vCPUs (AMD EPYC).", "r²SCAN single point, with a search for lower states, in our DFT code, 7 runs (96 atoms): 93 to 560 s each on 8 vCPUs (AMD EPYC, Intel Xeon).", "r²SCAN single point of a reference in our DFT code, 2 runs (1 to 2 atoms): 3 to 5 s each on 8 vCPUs (AMD EPYC)."]}